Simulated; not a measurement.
{"formula": "Ag5CuSe4", "space_group": "Immm", "property": "relaxed structure and formation energy", "method": {"name": "r²SCAN", "program": "dft", "known_error": "On compounds other than oxides and halides in our tests, it missed measured formation enthalpies by 0.06 eV per atom and volumes by 1.6% on average. Its competing phases and elements may have used any of our builds. Put on one zero, their energies agreed within 0.13 meV per atom in nine of ten, but about one magnetic run in fifty ended in another state."}, "notes": ["A learned potential took the relaxation's first steps, and DFT finished it. No distortion of lower symmetry was looked for, except any that an order of spins or orbitals brings, so the crystal may be unstable against one.", "The hull is built from a list of measured and predicted phases of these elements, in the same method. Most of those were relaxed by a learned potential and then loosely by DFT, which in a few left the potential's cell as it was.", "In our tests the cohesive energies of 22 transition metals missed by 0.4 eV per atom on average, and a compound carries its elements' errors in proportion.", "The states at the Fermi level are averaged over about 0.1 eV.", "A label such as Ag1 counts that element's sites, in the structure's order.", "The formation energy is relative to fcc Ag, fcc Cu and trigonal Se.", "Our list of phases has no other structure of this formula, so none was compared."], "values": {"formation_energy_eV_per_atom": -0.059, "energy_above_hull_meV_per_atom": 83, "cohesive_energy_eV_per_atom": 2.89, "band_gap_eV": 0.0, "states_at_fermi_level_per_eV_per_atom": 0.42, "unenhanced_sommerfeld_coefficient_mJ_per_K2_per_mol_of_atoms": 0.98, "density_g_per_cm3": 7.4, "volume_Å3_per_atom": 20.61, "magnetic_order": "none", "dimensions_of_bonding": 3, "is_polar": false, "nearest_neighbours_Å": {"Cu–Se": 2.49, "Ag–Se": 2.59}, "neighbours": {"Ag1": "4 Se at 2.71 Å and 8 Ag at 3.52 Å", "Ag2": "4 Se (1 at 2.59, 1 at 2.65 and 2 at 2.87 Å) and 5 Ag (1 at 2.93, 2 at 3.15 and 2 at 3.52 Å)", "Cu": "6 Se (4 at 2.49 and 2 at 2.92 Å) [CuSe₆ octahedron, uneven bonds, angles 83 to 97°]", "Se1": "2 Cu at 2.49 Å and 4 Ag (2 at 2.65 and 2 at 2.71 Å)", "Se2": "6 Ag (2 at 2.59 and 4 at 2.87 Å) and 1 Cu at 2.92 Å"}, "shortest_distances_of_other_pairs_Å": {"Ag–Cu": 3.63, "Cu–Cu": 3.71}, "lowest_mixture_of_other_formulas": [{"formula": "Ag2Se", "space_group": "P2_12_12_1", "share_of_atoms": 0.7, "formation_energy_eV_per_atom": -0.132, "structure_is_from": "the Materials Project"}, {"formula": "CuSe", "space_group": "P-3m1", "share_of_atoms": 0.2, "formation_energy_eV_per_atom": -0.203, "structure_is_from": "our own calculations"}, {"formula": "AgSe2", "space_group": "Pnnm", "share_of_atoms": 0.1, "formation_energy_eV_per_atom": -0.088, "structure_is_by_analogy": true}], "energy_above_that_mixture_meV_per_atom": 83}, "structure": {"cell": {"a": 3.714, "b": 7.25, "c": 15.307}, "sites": [["Ag", "2a", 0, 0, 0], ["Ag", "8l", 0, 0.2982, 0.33], ["Cu", "2d", 0.5, 0, 0.5], ["Se", "4h", 0, 0.2284, 0.5], ["Se", "4j", 0.5, 0, 0.3093]], "relaxed_in": "r²SCAN", "before_relaxation": {"source": "a calculated one from the Alexandria database", "space_group": "Immm", "cell": {"a": 3.773, "b": 7.294, "c": 15.414}, "sites": [["Ag", "2a", 0, 0, 0], ["Ag", "8l", 0, 0.2962, 0.3289], ["Cu", "2d", 0.5, 0, 0.5], ["Se", "4h", 0, 0.2281, 0.5], ["Se", "4j", 0.5, 0, 0.3107]]}}, "notes_on_the_results": {"notes": ["Through its 4 Se, Ag1 shares edges with 2 Ag and 2 Cu, and corners with 8 Ag (Ag–Se–Ag 82°) and 4 Cu. Through its 4 Se, Ag2 shares edges with 3 Ag and 2 Cu, and corners with 12 Ag (Ag–Se–Ag 69 to 167°) and 1 Cu. Through its 6 Se, Cu shares edges with 10 Ag and 2 Cu, and corners with 8 Ag.", "No lower state came from starting with parallel spins."]}, "run_times": {"relaxation_and_ground_state": ["The learned potential PET-MAD, first guess at the structure, which DFT may not use (10 atoms): 11 s on 4 vCPUs (Intel Xeon).", "r²SCAN single point, 4 runs (10 atoms): from 10 s (160 k-points, light settings) to 33 s (160 k-points, spin-polarised, light settings) on 4 vCPUs, summing to 85 s.", "r²SCAN single point (10 atoms, 540 k-points): 14 s on 16 vCPUs (AMD EPYC).", "r²SCAN relaxation, 2 runs (10 atoms): 7 s (192 k-points, 5 steps) and 44 s (540 k-points, 6 steps) on 16 vCPUs.", "r²SCAN single point with band energies (10 atoms, 288 k-points, bands at 193 k-points): 18 s on 16 vCPUs (AMD EPYC).", "Together these used 29 vCPU-minutes."]}}